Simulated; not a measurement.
{"formula": "ScNiRu", "space_group": "Imma", "property": "surface energy and work function", "of": {"face": "(0 0 1)", "termination": "half a plane of Ni, with Sc at 0.90 Å beneath it as cut"}, "method": {"name": "r²SCAN on a slab", "program": "dft", "known_error": "In our r²SCAN tests, work functions were 0.2 eV too low on average and up to 0.7 (37 faces of 16 crystals), and five elements' mean surface energies within 21% of measurement; compounds' are untested."}, "notes": ["The slab has no spin, so any moment that Ni would take up at the face is left out.", "The surface stress is rough: in our test on one face of a metal, it went from 0.8 to 1.9 N/m with the mesh and the thickness.", "The cut leaves half of one plane on each side, and a face that ends in a whole plane can have very different values.", "The cut breaks 24.8 Sc–Ni (2.91 to 3.02 Å), 16.5 Ni–Ru (2.53 Å), 16.5 Sc–Ru (3.00 Å) and 8.3 Sc–Sc (3.04 Å) bonds per nm², for the two new faces together.", "The slab is bare and stoichiometric. A learned potential (PET-OMat) chose its cut and starting positions, from which r²SCAN relaxed it. A reconstruction may have been missed, and no other thickness was tried."], "values": {"surface_energy_J_per_m2": 2.14, "work_function_eV": 3.81, "tensile_surface_stress_averaged_over_directions_N_per_m": 2.3, "outer_atoms_move_out_from_slab_middle_A": {"Ni": -0.2}}, "structure": {"cell": {"a": 4.893, "b": 4.953, "c": 7.326}, "sites": [["Sc", "4e", 0, 0.25, 0.6268], ["Ni", "4c", 0.25, 0.25, 0.25], ["Ru", "4a", 0, 0, 0]], "relaxed_in": "r²SCAN", "starting_structure": "a calculated one, made by putting other elements into a structure from the Materials Project or the Crystallography Open Database and relaxing it with the learned potential PET-OMat", "slab": {"atoms": 48, "thickness_A": 14.7, "surface_cell": {"a": 4.89, "b": 9.91, "gamma": 90.0}}}, "ground_state": {"method": "r²SCAN", "program": "dft", "energy_above_hull_meV_per_atom": 0, "magnetic_order": "none"}, "notes_on_the_results": {"notes": ["Another cut of this face gives 2.17 J/m², as the mean of its two sides."]}, "run_times": {"this_property": ["The learned potential PET-OMat, first guess at the structure, which DFT may not use (6 atoms): 6 s on 4 vCPUs (Intel Xeon).", "The learned potential PET-OMat, screening and relaxations of candidate slabs, 3 runs (at most 112 atoms): from 48 s (1 face) to 2.8 min (12 faces) on 16 vCPUs (AMD EPYC), summing to 4.5 min.", "r²SCAN relaxation in a fixed cell (24 atoms, 64 k-points, cell with vacuum, 5 steps): 3.7 min on 4 vCPUs (Intel Xeon 6975P-C).", "r²SCAN relaxation in a fixed cell, 2 runs (48 atoms, cell with vacuum, 5 steps): 6 s (32 k-points) and 7 s (40 k-points) on one H100 GPU.", "r²SCAN relaxation in a fixed cell, 4 runs (cell with vacuum): from 34 s (24 atoms, 64 k-points, 4 steps) to 2.4 min (48 atoms, 40 k-points, 5 steps) on 16 vCPUs (AMD EPYC), summing to 5.1 min.", "r²SCAN single point, 5 runs: from 82 s (6 atoms, 1,936 k-points) to 6.2 min (48 atoms, 72 k-points, cell with vacuum) on 4 vCPUs, summing to 18 min.", "r²SCAN single point, 8 runs: from 19 s (6 atoms, 2,376 k-points) to 2.5 min (48 atoms, 84 k-points, cell with vacuum) on 16 vCPUs (AMD EPYC), summing to 9.4 min.", "Together these used 6.5 vCPU-hours and 13 s of an H100.", "These runs were for 7 cuts of its faces together."]}}